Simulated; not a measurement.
{"formula": "GdHBrCl", "space_group": "P-6m2", "property": "refractive index and optical absorption", "method": {"name": "r²SCAN+rVV10 by independent particles, moved to HSE06's gap, without excitons, local fields, phonons or spin–orbit coupling", "program": "dft", "known_error": "We have no test on magnets, and in our tests on 54 other crystals with direct gaps over 1.2 eV, it missed the refractive index measured below the gap by 3% on average."}, "notes": ["In a magnet one shift for all transitions is crude, and those within an ion's own shell, which colour many such crystals, are missing. Local fields would lower the index and the absorption most for light polarised perpendicular to its layers. In our tests on four layered semiconductors, that index less the one within the layers was 0.2 to 0.6 too high, so a large birefringence may be half the real one, and a small one many times too small or of the wrong sign. r²SCAN+rVV10 misplaces the f levels of Gd, so the transitions from or to them are unreliable.", "The onsets rest on HSE06's gap, which is too narrow in such halides, and leave out excitons, which lower a real edge and so take back part of that error. In our tests on five, that gap lay from 1.5 eV under the measured edge of absorption to 0.3 above it.", "The remaining notes are on the crystal's structure and ground state.", "The gap of a halide in r²SCAN+rVV10 is typically 25 to 35% too narrow, by our tests.", "r²SCAN+rVV10 can choose the wrong magnetic order, or give one to a crystal that really has none."], "caution": "Some of these results are doubtful; see the notes after them.", "values": {"refractive_index_at_long_wavelengths": 1.97, "electronic_permittivity": 3.88, "refractive_index_at_589_nm": 2.01, "refractive_index_at_589_nm_by_polarisation": {"across c": 2.04, "along c": 1.95}, "birefringence_at_long_wavelengths": 0.086, "birefringence_at_589_nm": 0.096, "abbe_number": 35, "onset_of_direct_absorption_at_1_per_μm_eV": 5.15, "onset_above_band_gap_eV": 0.26, "onset_of_direct_absorption_at_10_per_μm_eV": 5.54, "direct_absorption_at_589_nm_per_μm": 0, "efficiency_of_an_ideal_solar_cell_0.5_μm_thick_by_direct_absorption_percent": 0.0}, "structure": {"cell": {"a": 3.823, "c": 13.455}, "sites": [["Gd", "1a", 0, 0, 0], ["Gd", "1b", 0, 0, 0.5], ["H", "1c", "1/3", "2/3", 0], ["H", "1f", "2/3", "1/3", 0.5], ["Br", "2h", "1/3", "2/3", 0.3564], ["Cl", "2i", "2/3", "1/3", 0.1297]], "relaxed_in": "r²SCAN+rVV10", "starting_structure": "a calculated one from the Open Quantum Materials Database"}, "ground_state": {"method": "r²SCAN+rVV10", "program": "dft", "energy_above_hull_meV_per_atom": 1, "magnetic_order": "antiferromagnetic"}, "notes_on_the_results": {"notes": ["Every transition is moved up by 1.52 eV, which makes the least direct gap 4.91 eV, as in HSE06. That is also its band gap, to within 0.02 eV.", "The transition across r²SCAN+rVV10's least direct gap is weak: its Kane energy 2|p|²/m is 0.02 eV, as a mean over polarisations (0.03 across c and 0.00 along c). That is summed over the 2 transitions within about 0.03 eV of the lowest. The first transition at that point whose mean Kane energy is 1 eV or more lies 1.15 eV higher.", "The polarisations' onsets lie close together: their spread, from where one reaches 1 per μm to where all do, is 0.07 eV.", "Up to 12 eV, the mean ε₂, smoothed by 0.1 eV, has a peak of 7.0 at 9.5 eV.", "The order of its spins splits polarisations that the given structure makes alike, so the spread of the onsets is unsure, and the birefringence may owe something to that order."]}, "run_times": {"this_property": ["HSE06 single point with band energies (16 atoms, 20 k-points, bands at 7 k-points, spin-polarised): 24 s on 16 vCPUs (AMD EPYC).", "r²SCAN+rVV10 single point with independent-particle optics (16 atoms, 216 k-points, 179 bands, k·p interpolation between the k-points, spin-polarised): 53 s on 16 vCPUs (AMD EPYC).", "r²SCAN+rVV10 single point with independent-particle optics (16 atoms, 216 k-points, 1 k-point for the optics, 78 empty bands, spin-polarised): 2.5 min on 16 vCPUs (Intel Xeon).", "Together these used 60 vCPU-minutes."]}}